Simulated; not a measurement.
{"formula": "MnMoF6", "space_group": "P-1", "property": "phonon spectrum", "method": {"name": "harmonic phonons by finite displacements in r²SCAN+U", "program": "The DFT code for the forces and phonopy 4.13 for the interpolation, with our own scripts for the force constants and sums", "known_error": "In our tests of r²SCAN on magnetic insulators, mostly with a U, the highest optical frequency at Γ, without any longitudinal shift, was typically 1% from the measured one and at worst 35% (17 crystals), and the entropy, which lacks the spins' part, up to 22% too low (4)."}, "notes": ["The force constants are from frozen waves at 8 distinct wavevectors, on a superlattice that is at least 10 Å across.", "The LO–TO splitting is from Born charges and ε∞ found by perturbation theory with PBEsol+U, on the crystal as relaxed in PBEsol+U, with a U of 3.9 eV on Mn and 4.38 eV on Mo, so the longitudinal modes and the highest frequency are less sure than the rest.", "The optical frequencies at Γ are without the shift of the longitudinal modes.", "The sums over the modes are given whether or not the crystal survives to each temperature, and leave out anharmonicity, thermal expansion and the spins' part.", "An instability between the calculated wavevectors could be missed, as could a weak one to a uniform strain.", "The Debye temperature is that of a Debye spectrum with the same mean frequency, and can lie far from the usual one, which rests on the sound waves.", "Wavevectors q are in the reciprocal axes of the conventional cell.", "The remaining notes are on the crystal's structure and ground state.", "The gap in r²SCAN+U may be too narrow, but a U on Mo or W can also open a gap in a crystal that is really a metal.", "r²SCAN+U can choose the wrong magnetic order, or give one to a crystal that really has none.", "With a U, an order of the d orbitals can distort a crystal far more than it really does."], "caution": "Some of these results are doubtful; see the notes after them.", "structure": {"cell": {"a": 5.189, "b": 5.231, "c": 5.658, "alpha": 62.96, "beta": 62.72, "gamma": 60.74}, "sites": [["Mn", "1a", 0, 0, 0], ["Mo", "1h", 0.5, 0.5, 0.5], ["F", "2i", 0.1377, 0.7321, 0.7412], ["F", "2i", 0.2565, 0.614, 0.2659], ["F", "2i", 0.3822, 0.1266, 0.7461]], "relaxed_in": "r²SCAN+U (U = 1.7 eV on Mn and 2.7 eV on Mo)", "starting_structure": "a calculated one from the Open Quantum Materials Database"}, "values": {"has_imaginary_modes": false, "highest_frequency_cm-1": 661, "optical_frequencies_at_gamma_cm-1": [103, 109, 136, 141, 165, 184, 190, 193, 213, 216, 231, 267, 289, 294, 335, 490, 498, 505, 524, 530, 621], "highest_longitudinal_frequency_at_gamma_cm-1": 661, "frequencies_at_zone_boundary_cm-1": {"q = (0, 1/2, 1/2)": [42, 57, 74, 110, 119, 131, 147, 149, 164, 173, 191, 209, 231, 236, 259, 297, 304, 351, 495, 513, 534, 557, 567, 612], "q = (1/2, 0, 1/2)": [45, 52, 74, 107, 116, 134, 144, 156, 162, 189, 192, 210, 228, 231, 260, 289, 317, 348, 488, 512, 534, 558, 572, 609], "q = (1/2, 1/2, 0)": [53, 56, 81, 101, 112, 132, 136, 146, 166, 178, 182, 204, 226, 228, 271, 290, 305, 364, 498, 520, 535, 546, 562, 613], "q = (1/2, 1/2, 1/2)": [71, 80, 92, 97, 101, 121, 149, 163, 175, 183, 207, 228, 237, 244, 269, 281, 304, 308, 496, 514, 514, 518, 621, 629], "q = (1/2, 0, 0)": [75, 91, 91, 92, 100, 115, 141, 163, 187, 187, 195, 214, 240, 246, 273, 279, 307, 313, 494, 509, 512, 518, 623, 634], "q = (0, 1/2, 0)": [78, 89, 90, 95, 102, 117, 146, 151, 166, 193, 212, 229, 239, 269, 271, 277, 290, 302, 498, 509, 516, 519, 619, 625], "q = (0, 0, 1/2)": [84, 84, 86, 94, 117, 121, 152, 165, 167, 183, 199, 213, 258, 262, 264, 281, 296, 300, 490, 510, 512, 515, 623, 652]}, "dispersion_cm-1": {"(ζ, 0, 0)": {"ζ = 0": [0, 0, 0, 103, 109, 141, 156, 169, 184, 190, 195, 213, 228, 231, 267, 292, 295, 348, 490, 498, 507, 530, 621, 652], "ζ = 1/8*": [25, 30, 31, 101, 107, 141, 158, 168, 177, 183, 199, 213, 234, 235, 266, 291, 294, 345, 491, 499, 508, 528, 622, 649], "ζ = 1/4*": [50, 57, 59, 98, 104, 138, 153, 169, 171, 180, 200, 215, 238, 244, 265, 289, 293, 336, 492, 504, 510, 524, 623, 643], "ζ = 3/8*": [69, 77, 82, 97, 99, 124, 146, 164, 179, 185, 200, 215, 239, 246, 268, 284, 299, 323, 493, 508, 512, 520, 623, 636], "ζ = 1/2": [75, 91, 91, 92, 100, 115, 141, 163, 187, 187, 195, 214, 240, 246, 273, 279, 307, 313, 494, 509, 512, 518, 623, 634]}, "(0, ζ, 0)": {"ζ = 0": [0, 0, 0, 103, 109, 141, 149, 166, 190, 192, 201, 213, 217, 231, 267, 289, 312, 338, 490, 498, 515, 530, 621, 637], "ζ = 1/8*": [26, 28, 31, 101, 108, 141, 153, 166, 174, 189, 208, 215, 219, 240, 265, 288, 309, 334, 492, 499, 516, 528, 621, 635], "ζ = 1/4*": [52, 53, 60, 99, 105, 137, 156, 160, 168, 184, 205, 222, 235, 250, 264, 284, 301, 324, 495, 501, 518, 524, 621, 630], "ζ = 3/8*": [71, 76, 81, 99, 103, 125, 149, 154, 168, 188, 209, 227, 241, 258, 272, 279, 291, 311, 497, 506, 519, 519, 620, 626], "ζ = 1/2": [78, 89, 90, 95, 102, 117, 146, 151, 166, 193, 212, 229, 239, 269, 271, 277, 290, 302, 498, 509, 516, 519, 619, 625]}, "(0, 0, ζ)": {"ζ = 0": [0, 0, 0, 103, 109, 136, 145, 183, 185, 190, 194, 213, 231, 234, 267, 292, 301, 339, 490, 498, 508, 524, 621, 659], "ζ = 1/8*": [28, 29, 36, 102, 108, 138, 147, 172, 180, 194, 197, 217, 229, 243, 266, 291, 299, 335, 489, 499, 509, 524, 621, 658], "ζ = 1/4*": [52, 54, 69, 99, 104, 142, 151, 158, 174, 190, 199, 220, 235, 256, 265, 285, 294, 326, 489, 501, 511, 522, 622, 656], "ζ = 3/8*": [71, 74, 94, 96, 99, 136, 153, 159, 169, 184, 200, 216, 247, 262, 269, 281, 288, 313, 490, 507, 511, 519, 623, 653], "ζ = 1/2": [84, 84, 86, 94, 117, 121, 152, 165, 167, 183, 199, 213, 258, 262, 264, 281, 296, 300, 490, 510, 512, 515, 623, 652]}}, "density_of_states": {"bin_width_cm-1": 40, "percent_of_modes": [1, 8, 13, 10, 12, 11, 9, 8, 3, 0, 0, 0, 11, 5, 1, 7, 0]}, "mean_frequency_cm-1": 273, "mean_frequency_by_element_cm-1": {"Mn": 200, "Mo": 258, "F": 288}, "debye_temperature_of_the_mean_frequency_K": 525, "widest_gap_cm-1": 122, "branch_groups": [{"branches": 18, "range_cm-1": [0, 364], "kinetic_energy_percent": {"F": 71, "Mn": 16, "Mo": 12}}, {"branches": 6, "range_cm-1": [486, 661], "kinetic_energy_percent": {"F": 86, "Mo": 14}}], "zero_point_energy_meV_per_atom": 50.9, "vibrational_free_energy_meV_per_atom": {"50 K": 50, "100 K": 48, "200 K": 34, "298 K": 11, "600 K": -97, "1000 K": -298}, "vibrational_entropy_J_per_K_mol_atoms": {"50 K": 2.5, "100 K": 8.0, "200 K": 18.1, "298 K": 25.9, "600 K": 41.7, "1000 K": 54.1}, "isochoric_heat_capacity_J_per_K_mol_atoms": {"50 K": 4.9, "100 K": 11.2, "200 K": 17.9, "298 K": 21.0, "600 K": 23.8, "1000 K": 24.5}, "isochoric_specific_heat_at_298_K_J_per_g_K": 0.633, "mean_on_site_force_constant_N_per_m": {"Mn": 162, "Mo": 588, "F": 129}, "rms_displacement_along_one_axis_at_298_K_Å": null, "rms_displacement_along_one_axis_at_0_K_Å": null, "rms_displacement_by_axis_at_298_K_Å": null}, "ground_state": {"method": "r²SCAN+U", "program": "dft", "energy_above_hull_meV_per_atom": 0, "magnetic_order": "antiferromagnetic", "kind_of_order_is_decided_in_this_method": false}, "notes_on_the_results": {"notes": ["No mode is imaginary at the wavevectors that were calculated. Between them the interpolation dips to 16i cm⁻¹ in a few modes, which is probably its own error. Calculated directly at q = (1/8, 1/4, 1/4), where it gave 13i, the lowest mode is 33 cm⁻¹. The interpolation dips at q = (1/8, 0, 1/8) too, where there is no direct result.", "The zone's boundary is listed only where a wave doubles the cell. The softest mode there has 41% of its kinetic energy on Mo, 34% on F and 25% on Mn.", "The displacements are unsettled and may be far off, and the sums at 50 to 200 K are less sure than the rest, since they rest on the longest waves, which the interpolation makes too soft.", "The forces are those of its calculated antiferromagnetic order at 0 K.", "Its d or f orbitals are ordered, and how its modes split depends on which of their states the search found.", "The dispersion's lines are in the reciprocal axes of the conventional cell, and run from Γ up to the wave that doubles the primitive cell. A point with * is interpolated, which is least sure for the lowest branches, and can make a real mode imaginary. At ζ = 0 the longitudinal modes have their shift for that direction. Here the interpolation may well make the lowest modes too soft.", "The remaining notes are on the crystal's structure and ground state.", "The crystal's relaxation began in space group Fm-3m with 8 atoms in the primitive cell, and didn't keep that symmetry.", "The magnetic order is undecided, since the order that was lowest in rougher runs has no final run on this structure.", "The pattern of the opposed spins is in doubt, since the order that was lowest in rougher runs seems to lack a change of structure by which the ground state gained."]}, "run_times": {"this_property": ["r²SCAN+U single point, 137 runs (spin-polarised): from 13 s (16 atoms, 108 k-points) to 4.3 min (128 atoms, 16 k-points) on 16 vCPUs (AMD EPYC), summing to 1.9 h.", "PBEsol+U single point, 4 runs (16 atoms, spin-polarised): from 12 s (24 k-points, light settings) to 17 s (48 k-points) on 4 vCPUs (AMD EPYC), summing to 59 s.", "PBEsol+U single point (16 atoms, 168 k-points, spin-polarised): 17 s on 16 vCPUs (AMD EPYC).", "PBEsol+U search for the lowest filling of the orbitals, 2 runs (16 atoms, 12 k-points, spin-polarised, light settings): 8 to 39 s each on 4 vCPUs (AMD EPYC).", "PBEsol+U relaxation (16 atoms, 48 k-points, spin-polarised, 14 steps): 30 s on 16 vCPUs (AMD EPYC).", "PBEsol+U single point with band energies, 2 runs (16 atoms, 168 k-points, spin-polarised): 16 s (bands at 100 k-points) and 34 s (bands at 146 k-points) on 16 vCPUs (AMD EPYC).", "PBEsol+U DFPT permittivity and Born charges with their ground state (16 atoms, 64 k-points, further k-points of its own for the field's response, spin-polarised): 93 s on 16 vCPUs (AMD EPYC).", "phonopy, phonon spectrum and thermal properties from given force constants (8 atoms): 5 s on 4 vCPUs (AMD EPYC).", "phonopy, phonon density of states from given force constants (8 atoms): 2 s on 4 vCPUs (AMD EPYC).", "phonopy, phonon dispersion from given force constants (8 atoms): 2 s on 4 vCPUs (AMD EPYC).", "Together these used 32 vCPU-hours."]}}